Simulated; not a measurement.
{"formula": "Cs6Au2ClF3", "space_group": "C2/m", "property": "orbital make-up of the electronic states", "method": {"name": "r²SCAN+rVV10, with Löwdin's projections of the states", "program": "our DFT code", "known_error": "In our tests on 61 crystals, our DFT code and VASP agreed within 0.05 eV on a centre and 1 point on a share nine times in ten, but another choice of orbitals often changes a share by 10 to 60% of itself, and typically moves a centre by 0.1 eV, or by 0.3 for an early metal's d and 0.7 for a metal's p."}, "notes": ["Our DFT code projects the states on free atoms' orbitals, made orthogonal by Löwdin's method, and our own script averages over energy, so counts and shares are approximate.", "A shell's centre is the mean energy of the middle 80% of its filled states, over all its element's atoms, and its marks are the means around their 10% and 90% points. Its count includes its share of the bonds, so a formally empty shell has one too.", "What a shell has below the lowest energy that is counted, as in the 2s bands of N, O and F, is left out, so its count can be short.", "Energies are from the valence-band top, and states are counted down to −12 eV, or −17 for Cs 5p. A shell may have gaps between its marks, so its centre is a mean and needn't be a level. Weight in a distant band can pull a mark far out, and the centre too.", "The shares of the highest filled and the lowest empty state are means over any states that are degenerate with them. Those within 0.3 eV can differ, since a flatter band nearby can outweigh that state.", "The empty d shell of Cs isn't projected on, so the other atoms' shares take in part of that weight.", "These states are calculated without spin–orbit coupling, which would split Au 5d and Cs 5p.", "The remaining notes are on the crystal's structure and ground state.", "In our tests on compounds of Rh, Ir, Pd, Pt or Au with oxygen or a halogen, the gap in r²SCAN+rVV10 was typically 30 to 50% narrower than HSE06's, which may itself be too wide."], "caution": "Some of these results are doubtful; see the notes after them.", "structure": {"cell": {"a": 20.279, "b": 4.582, "c": 9.07, "beta": 112.11}, "sites": [["Cs", "4i", 0.1484, 0, 0.6707], ["Cs", "4i", 0.182, 0, 0.1173], ["Cs", "4i", 0.4952, 0, 0.7229], ["Au", "4i", 0.2962, 0, 0.5555], ["Cl", "2a", 0, 0, 0], ["F", "2c", 0, 0, 0.5], ["F", "4i", 0.3366, 0, 0.1155]], "relaxed_in": "r²SCAN+rVV10", "starting_structure": "a calculated one from the Alexandria database"}, "values": {"filled_shells": {"Cs 5p": {"electrons_per_atom": 5.9, "centre_eV": -9.09, "lower_mark_eV": -9.6, "upper_mark_eV": -8.5}, "Au 5d": {"electrons_per_atom": 9.9, "centre_eV": -2.68, "lower_mark_eV": -3.5, "upper_mark_eV": -1.8}, "Cl 3p": {"electrons_per_atom": 5.8, "centre_eV": -3.59, "lower_mark_eV": -4.0, "upper_mark_eV": -3.5}, "F 2p": {"electrons_per_atom": 5.8, "centre_eV": -4.08, "lower_mark_eV": -4.6, "upper_mark_eV": -3.8}}, "shares_within_0.3_eV_of_the_valence_band_top_percent": {"Au 5d": 11, "F 2p": 1, "the rest": 88}, "shares_within_0.3_eV_of_the_conduction_band_bottom_percent": {"F 2p": 1, "Cl 3p": 1, "the rest": 98}, "shares_of_the_highest_filled_state_percent": {"Au 5d": 9, "F 2p": 1, "the rest": 90}, "shares_of_the_lowest_empty_state_percent": {"Cl 3p": 1, "the rest": 98}}, "ground_state": {"method": "r²SCAN+rVV10", "program": "our DFT code", "energy_above_hull_meV_per_atom": 43, "magnetic_order": "none"}, "notes_on_the_results": {"notes": ["The highest energy at which Cs 5p holds most of the states is −8.56 eV, and the next band begins 4.00 eV above that.", "The rest of the states lies in shells that aren't named, such as most elements' outer s, or in no orbital, as between the atoms. At the valence-band top and conduction-band bottom it is so large that the named shells are a poor description. Most metals' empty p shells aren't projected on, so their neighbours' counts and shares take in part of that weight."]}, "run_times": {"this_property": ["Our DFT code, r²SCAN+rVV10 single point with density of states (12 atoms, 108 k-points, 1,183-point k-mesh for the density of states): 72 s on 16 vCPUs (Intel Xeon)."]}}